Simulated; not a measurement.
{"formula": "CaGe2VO7", "space_group": "C2", "property": "relaxed structure and formation energy", "method": {"name": "r²SCAN+U (U = 1 eV on V)", "program": "dft", "known_error": "On oxides and halides with a U in our tests, it missed measured formation enthalpies by 0.03 eV per atom and volumes by 1% on average. Its competing phases and elements may have used one too. Put on one zero, their energies agreed within 0.13 meV per atom in nine of ten, but about one magnetic run in fifty ended in another state."}, "notes": ["A learned potential took the relaxation's first steps, and DFT finished it. No distortion of lower symmetry was looked for, except any that an order of spins or orbitals brings, so the crystal may be unstable against one.", "The hull is built from a list of measured and predicted phases of these elements, in the same method. Most of those were relaxed by a learned potential and then loosely by DFT, which in a few left the potential's cell as it was.", "The energies of the metals with a U, and of O₂, F₂ and Cl₂, each have a shift that is fitted to measured formation enthalpies.", "A label such as O1 counts that element's sites, in the structure's order.", "Our list of phases has no other structure of this formula, so none was compared.", "In our tests on six oxides and oxyhalides of Ti or V with one d electron, the gap in r²SCAN with a U was 0.1 to 0.7 eV too narrow in three, but about 0.8 too wide in the three whose measured gaps are only 0.1 to 0.2 eV.", "r²SCAN+U can choose the wrong magnetic order, or give one to a crystal that really has none.", "A U can give moments to a compound with one d electron that really has none, as it does the metal SrVO₃, and VO₂, whose ions really pair."], "caution": "Some of these results are doubtful; see the notes after them.", "structure": {"cell": {"a": 6.785, "b": 8.43, "c": 4.732, "beta": 99.27}, "sites": [["Ca", "2a", 0, 0, 0], ["Ge", "4c", 0.2238, 0.274, 0.4265], ["V", "2a", 0, 0.5997, 0], ["O", "2b", 0, 0.1833, 0.5], ["O", "4c", 0.1105, 0.7839, 0.257], ["O", "4c", 0.177, 0.4488, 0.2334], ["O", "4c", 0.2104, 0.6221, 0.7995]], "relaxed_in": "r²SCAN+U (U = 1 eV on V)", "before_relaxation": {"source": "a calculated one from the Alexandria database", "space_group": "C2", "cell": {"a": 6.863, "b": 8.582, "c": 4.793, "beta": 99.77}, "sites": [["Ca", "2a", 0, 0, 0], ["Ge", "4c", 0.223, 0.2771, 0.4238], ["V", "2a", 0, 0.6037, 0], ["O", "2b", 0, 0.1877, 0.5], ["O", "4c", 0.1092, 0.786, 0.2587], ["O", "4c", 0.179, 0.452, 0.234], ["O", "4c", 0.214, 0.6252, 0.802]]}}, "values": {"formation_energy_eV_per_atom": -2.355, "energy_above_hull_meV_per_atom": 63, "band_gap_eV": 1.5, "gap_is_direct": false, "least_direct_gap_eV": 1.58, "density_g_per_cm3": 4.33, "volume_Å3_per_atom": 12.14, "magnetic_order": "ferromagnetic", "kind_of_order_is_decided_in_this_method": true, "net_moment_μB_per_formula_unit": 1.0, "dimensions_of_bonding": 3, "is_polar": true, "nearest_neighbours_Å": {"Ge–O": 1.72, "V–O": 1.85, "Ca–O": 2.25}, "neighbours": {"Ca": "8 O (4 at 2.25 to 2.28 and 4 at 2.64 to 2.83 Å)", "Ge": "4 O at 1.72 to 1.78 Å [GeO₄ tetrahedron, angles 97 to 117°]", "V": "6 O (2 at 1.85, 2 at 1.96 and 2 at 2.04 Å) [VO₆ octahedron, uneven bonds, angles 81 to 103°]", "O1": "2 Ge at 1.78 Å (129° apart) and 2 Ca at 2.83 Å", "O2 and O4": "1 Ge at 1.72 to 1.77 Å, 1 V at 1.85 to 2.04 Å and 1 Ca at 2.25 to 2.28 Å", "O3": "1 Ge at 1.74 Å, 1 V at 1.96 Å (Ge–O–V 153°) and 1 Ca at 2.64 Å"}, "shortest_distances_of_other_pairs_Å": {"Ge–Ge": 3.22, "Ca–Ge": 3.27, "Ge–V": 3.31, "Ca–V": 3.37}, "lowest_mixture_of_other_formulas": [{"formula": "GeO2", "space_group": "P4_2/mnm", "share_of_atoms": 0.409, "formation_energy_eV_per_atom": -1.917, "structure_is_from": "the Materials Project"}, {"formula": "Ca3Ge3V2O12", "space_group": "Ia-3d", "share_of_atoms": 0.303, "formation_energy_eV_per_atom": -2.657, "structure_is_from": "the Materials Project"}, {"formula": "Ca2V2O7", "space_group": "P-1", "share_of_atoms": 0.167, "formation_energy_eV_per_atom": -2.925, "structure_is_from": "the Materials Project"}, {"formula": "CaV2O5", "space_group": "Pmmn", "share_of_atoms": 0.121, "formation_energy_eV_per_atom": -2.814, "structure_is_from": "the Materials Project"}], "energy_above_that_mixture_meV_per_atom": 63}, "notes_on_the_results": {"notes": ["Through its 8 O, Ca shares edges with 2 Ge and 3 V, and corners with 2 Ca and 6 Ge. Through its 4 O, Ge shares an edge with 1 Ca, and corners with 3 Ca, 1 Ge (Ge–O–Ge 129°) and 3 V. Through its 6 O, V shares edges with 3 Ca, and corners with 6 Ge.", "The formation energy is relative to fcc Ca, diamond Ge, V's fitted energy and O₂'s fitted energy.", "Occupations of the d shells' natural orbitals, out of 1 for each spin, with U = 1 eV on V: V, majority 0.98, 0.35, 0.27, 0.23, 0.22 and minority 0.30, 0.26, 0.18, 0.17, 0.10.", "The electrons with a U may settle in several states, and this is the lowest that a search found in this cell.", "The band gap is indirect, from a point near k = (0.86, 0, −0.33) to the zone-boundary point k = (0, 1, 0). Both edges of the gap belong to the majority spin. The least direct gap within one spin lies at a point near k = (0.73, 0.11, 0.05). Here k is in the reciprocal axes of the conventional cell."]}, "run_times": {"relaxation_and_ground_state": ["The learned potential PET-OMat, first guess at the structure, which DFT may not use (11 atoms): 10 s on 4 vCPUs (AMD EPYC).", "r²SCAN+U single point, 14 runs: from 9 s (11 atoms, 48 k-points, spin-polarised, light settings) to 27 s (11 atoms, 96 k-points, spin-polarised, light settings) on 4 vCPUs (AMD EPYC), summing to 4.3 min.", "r²SCAN+U single point, 7 runs (spin-polarised): from 17 s (22 atoms, 54 k-points, light settings) to 2.0 min (44 atoms, 96 k-points) on 16 vCPUs (AMD EPYC), summing to 4.8 min.", "r²SCAN+U search for the lowest filling of the orbitals, 2 runs (11 atoms, 3×3×3 k-mesh, spin-polarised, light settings): 11 to 25 s each on 4 vCPUs (AMD EPYC).", "r²SCAN+U relaxation (11 atoms, 75 k-points, spin-polarised, 6 steps): 22 s on 16 vCPUs (AMD EPYC).", "r²SCAN+U single point with band energies, 2 runs (11 atoms, 384 k-points, spin-polarised): 26 s (bands at 31 k-points) and 39 s (bands at 146 k-points) on 16 vCPUs (AMD EPYC).", "Together these used 2.0 vCPU-hours."]}}